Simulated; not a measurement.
{"formula": "CaNi2B2", "space_group": "C2/c", "property": "electric field gradients and quadrupole couplings", "method": {"name": "r²SCAN", "program": "our DFT code", "known_error": "In our tests on 74 crystals, 83 quadrupole couplings of various elements lay typically 10% from the measured ones, and within 25% four times in five, though small ones can be far off."}, "notes": ["The gradients are for atoms at rest. Vzz is the tensor's principal value of largest size. A coupling is the size of eQVzz/h, for the isotope's tabulated quadrupole moment Q (Stone, IAEA, INDC(NDS)-0833, 2021).", "The gradient at Ni is less sure than the known error says. In our repeats of gradients over 0.3 × 10²¹ V/m² that passed our other checks, our DFT code's and VASP's sizes differed by over a quarter at 17 of 48 sites of Ni and 12 of 44 of Ir, against 4% of all others."], "caution": "Some of these results are doubtful; see the notes after them.", "structure": {"cell": {"a": 8.419, "b": 5.31, "c": 6.795, "beta": 127.11}, "sites": [["Ca", "4e", 0, 0.123, 0.25], ["Ni", "8f", 0.1239, 0.4076, 0.7024], ["B", "8f", 0.1731, 0.3302, 0.0269]], "relaxed_in": "r²SCAN", "starting_structure": "a calculated one, made by putting other elements into a structure from the Materials Project or the Crystallography Open Database and relaxing it with the learned potential PET-OMat"}, "values": {"sites": {"Ca": {"Vzz_1e21_V_per_m2": 2.46, "asymmetry": 0.19, "isotope": "43Ca", "quadrupole_coupling_size_MHz": 2.43, "highest_NQR_line_MHz": 0.519}, "Ni": {"Vzz_1e21_V_per_m2": 3.29, "asymmetry": 0.52, "isotope": "61Ni", "quadrupole_coupling_size_MHz": 12.9, "highest_NQR_line_MHz": 6.72}, "B": {"Vzz_1e21_V_per_m2": 1.23, "asymmetry": 0.24, "Vzz_axis": "at 83° to its shortest bond (to B)", "isotope": "11B", "quadrupole_coupling_size_MHz": 1.2, "highest_NQR_line_MHz": 0.608}}}, "ground_state": {"method": "r²SCAN", "program": "our DFT code", "energy_above_hull_meV_per_atom": 0, "magnetic_order": "none"}, "notes_on_the_results": {"notes": ["By Löwdin's projections, B's p orbital along the axis of Vzz holds 0.84 electrons, and the two across it 0.98 each on average. These counts move charge from anions to cations, so they compare only between sites with like neighbours, and to about 0.03 electron. In our tests an imbalance of under 0.2 electron followed the gradient poorly.", "At Ca and Ni, a coarser mesh of k-points may change the gradient by up to a quarter, or by 0.04 × 10²¹ V/m² where it is small."]}, "run_times": {"this_property": ["Our DFT code, r²SCAN single point with electric field gradients, 2 runs (10 atoms): 16 s (1,536 k-points) and 35 s (3,468 k-points) on 16 vCPUs (AMD EPYC).", "Our DFT code, r²SCAN single point (10 atoms, 720 k-points): 15 s on 16 vCPUs (AMD EPYC).", "Together these used 18 vCPU-minutes."]}}